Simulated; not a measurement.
{"material": "amorphous SiO₂/largely crystalline HfO₂ with an oxide layer of 75% Nb and 25% Be", "family": "dipole layers between amorphous silica and largely crystalline hafnia", "design": {"dopant": "Nb", "codopant": "Be", "share": 25}, "added_cations_1e14_per_cm2": {"Be": 1.81, "Nb": 5.44}, "method": "Learned potentials made this structure. NEP89 quenched the two films, and PET-MAD relaxed them, and then, with every mass set to 25 u, melted the middle of the stack at 5000 K, held it at 3200 K for 4.5 ps, cooled it to 1400 K in 9 ps and then to 100 K, and relaxed it. r²SCAN at 500 eV (PAW, Γ point, dipole correction) then relaxed it for up to 12 steps, towards 0.12 eV/Å. Atoms tagged 0 stayed where the potentials put them, and those tagged 2 moved as one body. The undoped stacks' and crystalline oxides' values were calculated beforehand in the DFT code, with the same PAW files. A threshold shift is the vacuum step of a blank, which is the same stack with a layer of HfO₂, less this stack's.", "check_against_measurements": "This method missed its check: for six elements, differences between mean shifts were 0.32 V off, where 0.25 was allowed and predicting no change gives 0.44. That supports a large change's direction, and not its size. The other quantities are unchecked. No measured shift was compared for Be. No measured shift was compared for Nb.", "limits": "There is no silicon channel, gate metal or fixed charge, and the layer was put at the interface by hand. The potentials have no explicit long-range electrostatics. PET-MAD's energies favour large dipoles more than r²SCAN's do, so it probably exaggerates differences between layers. The slab's free faces can set its gap. The melt's height is fixed by an assumed volume for each oxide, which the added thickness mostly repeats.", "note": "This is one small glass. Its step scatters from glass to glass by 0.6 to 1.2 V, depending on the layer, so only the mean of many is a prediction. A state's shares are as the DFT code divides it among the atoms, and another division would give other shares.", "zero_of_the_shifts": "The blank only adds HfO₂ to HfO₂, which should shift nothing, yet its vacuum step lies 0.26 ± 0.05 V from that of the stack with no layer, for an unknown cause. So the zero of these shifts is unsure by about that much, and those from the blank were mostly more negative than the measured ones. This layer's mean shift is negative from the blank and positive from the stack with no layer, so the calculation doesn't show which way it moves a threshold.", "threshold_shift_of_all_cells_V": {"mean": -0.161, "standard_error": 0.064, "cells": 128, "mean_from_the_stack_with_no_layer": 0.104}, "r2SCAN": {"vacuum_step_hafnia_less_silica_eV": -3.252, "slab_gap_eV": 2.74, "highest_filled_state_shares": {"O": 0.96, "Si": 0.03, "Hf": 0.0, "Nb": 0.0, "Be": 0.0}, "lowest_empty_state_shares": {"O": 0.31, "Si": 0.0, "Hf": 0.1, "Nb": 0.59, "Be": 0.0}, "threshold_shift_V": 2.484, "largest_force_left_eV_per_angstrom": 0.072, "dopants": {"Be": {"effective_coordination_number": 3.19, "oxygen_bond_angstrom": 1.581, "share_of_its_oxygens_on_Si": 0.57, "share_of_its_oxygens_on_Hf": 0.43}, "Nb": {"effective_coordination_number": 5.07, "oxygen_bond_angstrom": 1.945, "share_of_its_oxygens_on_Si": 0.11, "share_of_its_oxygens_on_Hf": 0.75}}, "Si_O_Si_bridges": 43, "oxygens_on_one_Si": 10, "O_O_bonds": 0}, "structure_from_the_learned_potentials": {"cell_angstrom": [10.5, 10.5, 29.0], "elements": "O Si Si O O Si Si O O Si O O O O O O Si Si O O O O O Si O O O O O Si O O Si Si Si O O O O O Si O Si O O Si O Si O O O O O O Si Si Si O Si O Si O O O O O Si Si Si O O O O O Hf O O O O O Hf O Hf O Hf O O O O Hf O O O O O Hf O Hf Hf O Hf O O Hf Hf O O O O Hf O O Hf O O Hf Hf O Hf Hf O Hf Hf O O O Hf O O O O Hf O Hf O O Hf Hf O O O O O O O O Nb O O O O O O O Be O O O O Nb O Nb Be O O Nb Nb Nb O", "tags": "1000100101101101111100110000111110100111001011001001100111001011001001112222122121212212112222211222212112121122122112121111112121122112221111111111111111111111111111111", "positions_angstrom": [[3.02, 1.965, 10.35], [0.858, 0.258, 6.446], [0.683, 7.931, 6.098], [0.767, 7.976, 7.728], [4.35, 3.65, 14.92], [5.648, 7.048, 6.352], [1.409, 3.101, 6.511], [4.751, 4.993, 12.46], [6.904, 7.275, 5.3], [3.59, 1.087, 11.622], [10.447, 9.632, 11.874], [8.52, 2.298, 7.973], [3.826, 1.052, 15.603], [5.867, 1.613, 13.968], [2.857, 6.079, 7.818], [2.473, 10.456, 11.868], [1.309, 7.273, 13.914], [4.39, 2.037, 14.458], [8.814, 7.724, 11.06], [1.798, 8.778, 10.071], [10.346, 3.455, 6.253], [1.143, 9.414, 5.564], [2.344, 4.417, 13.513], [9.199, 9.28, 10.883], [4.306, 6.373, 5.697], [8.108, 4.556, 6.752], [7.948, 8.412, 7.385], [8.141, 2.042, 5.5], [7.852, 10.175, 11.258], [7.75, 2.665, 9.344], [8.533, 5.181, 11.652], [2.058, 4.612, 10.022], [4.972, 6.307, 11.604], [8.178, 8.204, 5.764], [6.447, 0.128, 10.505], [1.36, 10.481, 7.969], [1.685, 6.778, 5.57], [5.045, 0.353, 11.31], [6.267, 9.474, 9.364], [1.796, 7.881, 12.495], [8.206, 0.493, 6.054], [6.148, 6.028, 7.501], [9.054, 3.67, 11.886], [6.993, 0.261, 7.149], [0.325, 6.022, 13.745], [1.513, 9.208, 11.624], [1.627, 2.932, 8.098], [8.802, 3.104, 6.577], [9.871, 9.51, 9.407], [5.395, 8.51, 7.082], [6.852, 3.969, 9.003], [8.885, 2.891, 10.472], [4.045, 6.412, 10.246], [9.749, 0.4, 6.568], [2.838, 5.842, 6.224], [2.631, 3.194, 9.372], [8.016, 6.369, 10.701], [6.457, 6.572, 11.02], [6.639, 9.308, 7.817], [1.596, 1.596, 5.878], [0.792, 4.443, 13.619], [2.412, 4.269, 5.938], [4.692, 7.599, 12.619], [6.721, 1.538, 9.801], [9.667, 7.594, 5.575], [8.064, 9.692, 5.059], [3.293, 5.413, 9.242], [0.899, 9.18, 8.819], [7.376, 5.182, 8.069], [8.275, 6.063, 9.106], [0.459, 8.438, 14.666], [3.998, 3.96, 8.832], [4.679, 6.593, 22.13], [4.348, 8.342, 23.94], [3.2, 10.093, 23.515], [7.157, 4.843, 23.894], [10.401, 5.462, 17.633], [9.602, 8.346, 23.938], [7.2, 10.096, 21.935], [6.729, 0.664, 16.225], [0.536, 1.343, 22.408], [8.261, 2.876, 13.043], [5.793, 4.842, 22.416], [8.175, 7.187, 18.044], [3.203, 3.092, 23.512], [1.905, 4.848, 23.891], [3.238, 6.302, 17.896], [7.206, 6.587, 21.933], [0.133, 3.784, 14.982], [7.947, 9.711, 20.061], [4.676, 3.093, 22.122], [4.674, 10.096, 22.13], [9.927, 6.596, 22.125], [1.904, 1.343, 23.881], [9.601, 4.848, 23.941], [8.949, 3.239, 19.996], [5.77, 4.952, 20.328], [8.456, 6.593, 23.518], [5.791, 1.345, 22.419], [9.599, 1.339, 23.936], [8.454, 3.094, 23.523], [7.013, 10.213, 18.4], [1.951, 3.097, 21.928], [0.708, 1.044, 18.063], [9.39, 4.263, 16.367], [7.206, 3.094, 21.936], [2.66, 6.932, 14.789], [9.927, 3.097, 22.132], [9.171, 0.213, 14.603], [7.721, 1.634, 14.446], [9.92, 10.093, 22.12], [7.16, 8.343, 23.886], [5.098, 3.099, 19.641], [1.951, 10.09, 21.927], [1.955, 6.593, 21.928], [7.833, 1.5, 17.777], [6.896, 6.448, 19.535], [4.345, 1.348, 23.94], [2.121, 8.595, 17.828], [3.203, 6.592, 23.516], [0.549, 1.781, 20.154], [4.406, 5.038, 16.742], [3.036, 6.538, 19.919], [0.458, 4.514, 20.292], [3.289, 4.516, 20.044], [1.864, 10.189, 19.037], [0.542, 4.847, 22.413], [3.244, 1.933, 20.024], [1.907, 8.345, 23.885], [6.378, 8.3, 20.345], [7.093, 2.998, 18.994], [8.454, 10.092, 23.517], [7.157, 1.347, 23.895], [3.787, 10.484, 20.025], [1.425, 10.307, 16.493], [4.347, 4.839, 23.935], [0.54, 8.347, 22.41], [5.789, 8.344, 22.416], [1.276, 7.256, 19.442], [3.627, 8.42, 19.706], [5.553, 1.189, 20.398], [8.581, 1.147, 19.892], [3.622, 1.983, 12.979], [9.556, 2.866, 18.099], [3.22, 9.545, 14.199], [8.047, 2.758, 16.061], [4.222, 8.07, 14.372], [4.574, 3.411, 17.81], [0.148, 8.185, 17.422], [9.492, 0.286, 17.335], [5.276, 6.351, 15.394], [8.078, 5.654, 15.798], [9.359, 8.322, 20.092], [8.342, 8.384, 15.815], [2.9, 10.292, 15.617], [0.102, 3.742, 12.331], [4.454, 0.219, 18.222], [1.676, 2.791, 17.945], [6.099, 5.679, 17.7], [9.832, 9.434, 15.768], [5.866, 8.754, 15.204], [9.929, 6.854, 18.752], [3.83, 4.366, 13.494], [8.59, 5.344, 19.772], [5.914, 8.128, 17.638], [1.842, 3.266, 19.743], [5.53, 9.841, 16.968], [6.886, 7.05, 16.275], [3.623, 8.987, 16.536]]}, "structure_after_r2SCAN": {"cell_angstrom": [10.5, 10.5, 29.0], "elements": "O Si Si O O Si Si O O Si O O O O O O Si Si O O O O O Si O O O O O Si O O Si Si Si O O O O O Si O Si O O Si O Si O O O O O O Si Si Si O Si O Si O O O O O Si Si Si O O O O O Hf O O O O O Hf O Hf O Hf O O O O Hf O O O O O Hf O Hf Hf O Hf O O Hf Hf O O O O Hf O O Hf O O Hf Hf O Hf Hf O Hf Hf O O O Hf O O O O Hf O Hf O O Hf Hf O O O O O O O O Nb O O O O O O O Be O O O O Nb O Nb Be O O Nb Nb Nb O", "tags": "1000100101101101111100110000111110100111001011001001100111001011001001112222122121212212112222211222212112121122122112121111112121122112221111111111111111111111111111111", "positions_angstrom": [[3.101, 1.948, 10.314], [0.858, 0.258, 6.446], [0.683, 7.931, 6.098], [0.767, 7.976, 7.728], [4.615, 3.604, 14.779], [5.648, 7.048, 6.352], [1.409, 3.101, 6.511], [5.031, 4.86, 12.296], [6.904, 7.275, 5.3], [3.672, 1.056, 11.569], [10.544, 9.565, 11.888], [8.52, 2.298, 7.973], [4.224, 0.98, 15.488], [6.155, 1.618, 13.77], [2.857, 6.079, 7.818], [2.522, 10.464, 11.851], [1.591, 7.202, 13.808], [4.688, 1.99, 14.322], [8.885, 7.744, 11.016], [1.846, 8.771, 10.031], [10.346, 3.455, 6.253], [1.143, 9.414, 5.564], [2.621, 4.42, 13.301], [9.273, 9.295, 10.897], [4.306, 6.373, 5.697], [8.108, 4.556, 6.752], [7.948, 8.412, 7.385], [8.141, 2.042, 5.5], [7.931, 10.188, 11.306], [7.781, 2.686, 9.343], [8.755, 5.247, 11.597], [2.145, 4.579, 10.016], [5.149, 6.2, 11.463], [8.178, 8.204, 5.764], [6.528, 0.117, 10.515], [1.36, 10.481, 7.969], [1.685, 6.778, 5.57], [5.107, 0.291, 11.29], [6.357, 9.463, 9.384], [2.006, 7.831, 12.381], [8.206, 0.493, 6.054], [6.148, 6.028, 7.501], [9.257, 3.732, 11.789], [6.993, 0.261, 7.149], [0.594, 5.95, 13.699], [1.61, 9.182, 11.584], [1.627, 2.932, 8.098], [8.802, 3.104, 6.577], [9.902, 9.563, 9.425], [5.395, 8.51, 7.082], [6.852, 3.969, 9.003], [8.959, 2.928, 10.424], [4.153, 6.349, 10.177], [9.749, 0.4, 6.568], [2.838, 5.842, 6.224], [2.68, 3.167, 9.329], [8.169, 6.369, 10.606], [6.6, 6.509, 10.86], [6.639, 9.308, 7.817], [1.596, 1.596, 5.878], [1.076, 4.388, 13.448], [2.412, 4.269, 5.938], [4.89, 7.472, 12.507], [6.792, 1.546, 9.857], [9.667, 7.594, 5.575], [8.064, 9.692, 5.059], [3.347, 5.375, 9.193], [0.899, 9.18, 8.819], [7.376, 5.182, 8.069], [8.391, 6.026, 9.028], [0.756, 8.396, 14.525], [4.03, 3.925, 8.745], [5.155, 6.505, 21.924], [4.825, 8.254, 23.735], [3.677, 10.005, 23.309], [7.634, 4.755, 23.688], [10.817, 5.394, 17.418], [10.078, 8.258, 23.732], [7.677, 10.008, 21.729], [7.101, 0.634, 16.019], [1.013, 1.255, 22.202], [8.524, 2.985, 13.012], [6.27, 4.754, 22.21], [8.591, 7.084, 17.834], [3.68, 3.005, 23.306], [2.382, 4.76, 23.685], [3.61, 6.244, 17.696], [7.683, 6.499, 21.727], [0.508, 3.654, 14.816], [8.362, 9.646, 19.821], [5.153, 3.005, 21.916], [5.151, 10.008, 21.924], [10.404, 6.509, 21.919], [2.38, 1.255, 23.675], [10.078, 4.76, 23.735], [9.407, 3.164, 19.792], [6.213, 4.868, 20.132], [8.933, 6.505, 23.312], [6.268, 1.257, 22.213], [10.076, 1.251, 23.73], [8.931, 3.006, 23.317], [7.432, 10.143, 18.165], [2.427, 3.009, 21.722], [1.151, 0.955, 17.877], [9.766, 4.202, 16.165], [7.683, 3.006, 21.73], [2.94, 6.904, 14.698], [10.403, 3.009, 21.926], [9.518, 0.229, 14.443], [8.015, 1.609, 14.263], [10.397, 10.005, 21.914], [7.636, 8.255, 23.68], [5.551, 3.022, 19.442], [2.427, 10.002, 21.722], [2.432, 6.505, 21.722], [8.244, 1.449, 17.573], [7.336, 6.354, 19.311], [4.822, 1.26, 23.734], [2.54, 8.487, 17.632], [3.68, 6.504, 23.31], [0.999, 1.706, 19.957], [4.787, 4.98, 16.546], [3.464, 6.46, 19.726], [0.918, 4.414, 20.091], [3.734, 4.448, 19.871], [2.308, 10.091, 18.834], [1.018, 4.759, 22.208], [3.689, 1.832, 19.826], [2.384, 8.257, 23.679], [6.809, 8.215, 20.144], [7.518, 2.922, 18.796], [8.931, 10.004, 23.311], [7.634, 1.259, 23.69], [4.244, 10.386, 19.822], [1.812, 10.253, 16.291], [4.824, 4.751, 23.729], [1.017, 8.259, 22.204], [6.266, 8.256, 22.21], [1.692, 7.179, 19.274], [4.059, 8.331, 19.5], [6.014, 1.093, 20.198], [9.017, 1.07, 19.698], [3.8, 1.953, 12.926], [9.978, 2.798, 17.891], [3.565, 9.51, 14.032], [8.408, 2.71, 15.889], [4.526, 8.014, 14.24], [4.973, 3.363, 17.642], [0.559, 8.125, 17.236], [9.907, 0.214, 17.201], [5.632, 6.299, 15.21], [8.454, 5.608, 15.598], [9.762, 8.249, 19.876], [8.679, 8.399, 15.688], [3.281, 10.24, 15.45], [0.326, 3.747, 12.168], [4.878, 0.149, 18.026], [2.116, 2.704, 17.747], [6.489, 5.621, 17.509], [10.175, 9.448, 15.592], [6.225, 8.703, 14.992], [10.36, 6.807, 18.513], [4.093, 4.263, 13.314], [9.016, 5.234, 19.579], [6.335, 8.068, 17.436], [2.317, 3.177, 19.534], [5.943, 9.783, 16.751], [7.27, 7.004, 16.061], [4.027, 8.923, 16.356]]}, "run_times": ["melt and quench of 2 cells with the learned potential PET-MAD, 64 runs (169 atoms): 3,645 to 6,798 s each on 4 vCPUs (AMD EPYC).", "r²SCAN relaxation, 128 runs (169 atoms): 113 to 1,267 s each on 16 vCPUs (AMD EPYC, Intel Xeon).", "HSE06 single point, 4 runs (169 atoms): 490 to 841 s each on 16 vCPUs (AMD EPYC, Intel Xeon)."]}